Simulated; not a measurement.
{"material": "amorphous SiO₂/largely crystalline HfO₂ with an oxide layer of 75% Sc and 25% Mg", "family": "dipole layers between amorphous silica and largely crystalline hafnia", "design": {"dopant": "Mg", "codopant": "Sc", "share": 75}, "added_cations_1e14_per_cm2": {"Mg": 1.81, "Sc": 5.44}, "method": "Learned potentials made this structure. NEP89 quenched the two films, and PET-MAD relaxed them, and then, with every mass set to 25 u, melted the middle of the stack at 5000 K, held it at 3200 K for 4.5 ps, cooled it to 1400 K in 9 ps and then to 100 K, and relaxed it. r²SCAN at 500 eV (PAW, Γ point, dipole correction) then relaxed it for up to 12 steps, towards 0.12 eV/Å. Atoms tagged 0 stayed where the potentials put them, and those tagged 2 moved as one body. The undoped stacks' and crystalline oxides' values were calculated beforehand in the DFT code, with the same PAW files. A threshold shift is the vacuum step of a blank, which is the same stack with a layer of HfO₂, less this stack's.", "check_against_measurements": "This method missed its check: for six elements, differences between mean shifts were 0.32 V off, where 0.25 was allowed and predicting no change gives 0.44. That supports a large change's direction, and not its size. The other quantities are unchecked. Measured with Sc alone, in other stacks: −0.05 V for a whole film of its oxide, with fixed charge taken out (Adachi et al., ECS Transactions 11(4), 157, 2007).", "limits": "There is no silicon channel, gate metal or fixed charge, and the layer was put at the interface by hand. The potentials have no explicit long-range electrostatics. PET-MAD's energies favour large dipoles more than r²SCAN's do, so it probably exaggerates differences between layers. The slab's free faces can set its gap. The melt's height is fixed by an assumed volume for each oxide, which the added thickness mostly repeats.", "note": "This is one small glass. Its step scatters from glass to glass by 0.6 to 1.2 V, depending on the layer, so only the mean of many is a prediction. A state's shares are as the DFT code divides it among the atoms, and another division would give other shares.", "zero_of_the_shifts": "The blank only adds HfO₂ to HfO₂, which should shift nothing, yet its vacuum step lies 0.26 ± 0.05 V from that of the stack with no layer, for an unknown cause. So the zero of these shifts is unsure by about that much, and those from the blank were mostly more negative than the measured ones. This layer's mean shift is negative from the blank and positive from the stack with no layer, so the calculation doesn't show which way it moves a threshold.", "threshold_shift_of_all_cells_V": {"mean": -0.183, "standard_error": 0.07, "cells": 128, "mean_from_the_stack_with_no_layer": 0.082}, "r2SCAN": {"vacuum_step_hafnia_less_silica_eV": -0.557, "slab_gap_eV": 3.547, "highest_filled_state_shares": {"O": 0.91, "Si": 0.0, "Hf": 0.01, "Sc": 0.07, "Mg": 0.02}, "lowest_empty_state_shares": {"O": 0.38, "Si": 0.02, "Hf": 0.34, "Sc": 0.26, "Mg": 0.01}, "threshold_shift_V": -0.393, "largest_force_left_eV_per_angstrom": 0.118, "dopants": {"Mg": {"effective_coordination_number": 4.71, "oxygen_bond_angstrom": 2.055, "share_of_its_oxygens_on_Si": 0.0, "share_of_its_oxygens_on_Hf": 0.71}, "Sc": {"effective_coordination_number": 4.85, "oxygen_bond_angstrom": 2.069, "share_of_its_oxygens_on_Si": 0.45, "share_of_its_oxygens_on_Hf": 0.62}}, "Si_O_Si_bridges": 44, "oxygens_on_one_Si": 9, "O_O_bonds": 0}, "structure_from_the_learned_potentials": {"cell_angstrom": [10.5, 10.5, 29.0], "elements": "O O O O Si O O Si O O O Si O O Si O O Si O O O O O O O O O O Si O Si O Si O O Si O Si O O O O Si O Si O O Si O O Si Si Si O O Si O O O O O Si Si O Si Si O Si Si Si O O O O O O O O O O Hf Hf Hf Hf Hf O Hf O O Hf Hf O O O O O O O O Hf O O O Hf Hf O Hf O O Hf Hf O Hf O O Hf O O O O O O Hf O O Hf Hf Hf O O Hf Hf Hf O Hf O O O O O O O O O Sc O O O Sc Sc Sc O O Sc Sc O Mg O Mg O O O O", "tags": "0100001010110000100011001011011001110111011010101010100011111110001101102121212122212111221212222211221212211112222121111221121121112222111112211111111111111111111", "positions_angstrom": [[1.927, 1.31, 7.896], [7.908, 0.389, 14.036], [3.949, 4.829, 6.124], [0.362, 1.265, 5.775], [1.901, 1.433, 6.263], [4.692, 8.739, 5.64], [5.853, 7.034, 11.891], [2.369, 4.428, 6.254], [1.424, 2.306, 13.056], [0.579, 6.617, 7.698], [9.026, 5.922, 11.865], [5.398, 3.959, 14.422], [9.398, 4.539, 7.475], [5.057, 4.369, 8.325], [8.849, 8.543, 6.32], [2.846, 0.21, 5.748], [1.0, 9.163, 12.303], [0.757, 1.27, 9.012], [10.086, 7.746, 5.599], [2.122, 8.178, 6.119], [9.481, 0.233, 11.844], [10.459, 5.212, 9.75], [7.41, 8.107, 5.687], [7.438, 3.297, 8.701], [5.374, 2.882, 10.61], [5.612, 6.641, 6.934], [5.005, 7.763, 9.608], [3.336, 8.046, 11.998], [5.364, 5.053, 6.894], [0.503, 4.27, 12.005], [4.614, 3.359, 12.007], [6.166, 9.104, 7.758], [8.04, 3.655, 7.224], [3.085, 3.657, 11.463], [1.152, 6.706, 11.574], [8.469, 8.391, 9.458], [9.86, 1.13, 8.207], [0.036, 9.735, 11.147], [7.009, 1.06, 11.638], [1.03, 2.44, 10.167], [2.357, 2.89, 5.701], [7.48, 9.547, 10.074], [6.12, 6.79, 10.279], [6.804, 4.389, 6.413], [1.54, 3.045, 11.627], [1.598, 4.3, 7.71], [5.708, 9.494, 12.315], [5.981, 8.136, 6.451], [2.204, 2.808, 16.417], [1.528, 5.65, 5.5], [6.354, 10.28, 10.983], [9.491, 1.085, 6.62], [6.07, 3.827, 9.475], [8.904, 10.156, 6.169], [3.611, 9.394, 7.946], [0.962, 7.053, 6.181], [4.366, 2.677, 13.49], [9.775, 8.499, 10.383], [7.594, 7.078, 9.743], [0.87, 10.443, 9.948], [6.211, 5.198, 10.313], [8.339, 1.106, 12.615], [4.809, 8.118, 12.582], [8.875, 8.168, 7.894], [4.966, 9.235, 8.837], [0.256, 5.11, 8.213], [5.71, 4.417, 12.779], [10.48, 5.642, 11.296], [3.306, 9.262, 6.347], [1.81, 7.781, 12.588], [5.114, 10.416, 9.929], [8.444, 2.309, 6.4], [2.619, 6.544, 23.438], [10.037, 7.888, 19.101], [2.615, 1.295, 23.441], [4.255, 2.957, 18.342], [6.117, 8.984, 23.497], [6.233, 0.018, 19.556], [4.364, 1.334, 21.487], [1.116, 5.477, 17.5], [9.618, 5.173, 21.967], [4.367, 2.588, 23.071], [0.868, 7.836, 23.069], [4.643, 6.563, 15.823], [7.866, 7.837, 23.068], [0.924, 10.439, 17.891], [0.843, 6.359, 19.311], [9.577, 7.577, 16.091], [7.866, 1.337, 21.486], [0.868, 2.586, 23.069], [0.796, 1.249, 19.392], [2.618, 8.985, 23.5], [2.675, 5.259, 19.783], [0.869, 4.058, 21.681], [0.863, 1.336, 21.485], [2.618, 3.736, 23.498], [9.616, 6.541, 23.439], [7.864, 6.587, 21.484], [2.543, 7.834, 19.465], [9.835, 9.109, 17.502], [6.116, 6.543, 23.439], [9.618, 3.732, 23.492], [1.845, 7.319, 14.118], [2.62, 10.423, 21.972], [7.81, 1.59, 15.945], [6.117, 1.294, 23.441], [6.117, 5.173, 21.968], [9.506, 2.594, 15.579], [7.661, 7.598, 14.02], [7.926, 6.816, 19.317], [4.574, 1.318, 19.382], [7.867, 9.31, 21.681], [6.117, 10.423, 21.971], [9.618, 8.981, 23.492], [6.118, 3.735, 23.496], [6.083, 3.949, 18.344], [4.365, 6.584, 21.482], [4.282, 10.435, 17.884], [2.652, 0.364, 19.812], [7.918, 8.473, 18.08], [9.562, 0.397, 19.874], [4.367, 4.058, 21.681], [4.367, 7.835, 23.069], [6.465, 10.341, 16.159], [4.619, 5.448, 17.592], [7.868, 2.588, 23.069], [2.594, 9.269, 18.086], [4.282, 6.639, 19.288], [4.367, 9.308, 21.682], [9.565, 5.496, 19.856], [7.934, 6.466, 15.856], [5.95, 9.146, 17.77], [9.619, 10.423, 21.969], [0.871, 9.309, 21.682], [2.618, 5.173, 21.968], [7.867, 4.059, 21.68], [6.301, 7.711, 16.223], [4.124, 7.939, 17.388], [6.097, 5.326, 19.843], [7.622, 5.594, 17.704], [0.755, 3.0, 18.662], [9.618, 1.291, 23.442], [0.866, 6.584, 21.484], [8.691, 5.184, 14.52], [2.47, 3.276, 14.643], [4.818, 8.003, 14.181], [6.214, 2.563, 19.807], [0.92, 4.632, 14.94], [9.92, 3.678, 13.916], [7.802, 1.301, 19.284], [0.864, 6.603, 15.723], [1.368, 8.234, 16.888], [6.286, 2.913, 15.276], [7.47, 5.878, 13.012], [6.659, 9.222, 14.526], [7.487, 2.617, 17.692], [0.366, 3.486, 16.744], [8.776, 0.361, 17.292], [2.582, 3.963, 18.046], [6.193, 5.475, 14.983], [5.939, 7.777, 19.368], [8.683, 2.632, 12.793], [3.973, 4.725, 14.951]]}, "structure_after_r2SCAN": {"cell_angstrom": [10.5, 10.5, 29.0], "elements": "O O O O Si O O Si O O O Si O O Si O O Si O O O O O O O O O O Si O Si O Si O O Si O Si O O O O Si O Si O O Si O O Si Si Si O O Si O O O O O Si Si O Si Si O Si Si Si O O O O O O O O O O Hf Hf Hf Hf Hf O Hf O O Hf Hf O O O O O O O O Hf O O O Hf Hf O Hf O O Hf Hf O Hf O O Hf O O O O O O Hf O O Hf Hf Hf O O Hf Hf Hf O Hf O O O O O O O O O Sc O O O Sc Sc Sc O O Sc Sc O Mg O Mg O O O O", "tags": "0100001010110000100011001011011001110111011010101010100011111110001101102121212122212111221212222211221212211112222121111221121121112222111112211111111111111111111", "positions_angstrom": [[1.927, 1.31, 7.896], [8.042, 0.33, 13.898], [3.949, 4.829, 6.124], [0.362, 1.265, 5.775], [1.901, 1.433, 6.263], [4.692, 8.739, 5.64], [5.87, 6.945, 11.898], [2.369, 4.428, 6.254], [1.507, 2.168, 12.953], [0.579, 6.617, 7.698], [9.168, 5.903, 11.816], [5.662, 3.788, 14.358], [9.398, 4.539, 7.475], [5.057, 4.369, 8.325], [8.849, 8.543, 6.32], [2.846, 0.21, 5.748], [1.033, 9.13, 12.294], [0.757, 1.27, 9.012], [10.086, 7.746, 5.599], [2.122, 8.178, 6.119], [9.56, 0.264, 11.728], [10.541, 5.179, 9.751], [7.41, 8.107, 5.687], [7.438, 3.297, 8.701], [5.426, 2.8, 10.524], [5.612, 6.641, 6.934], [5.038, 7.763, 9.615], [3.412, 8.124, 11.983], [5.364, 5.053, 6.894], [0.674, 4.243, 11.976], [4.761, 3.215, 11.973], [6.166, 9.104, 7.758], [8.04, 3.655, 7.224], [3.215, 3.566, 11.502], [1.292, 6.684, 11.55], [8.506, 8.384, 9.461], [9.86, 1.13, 8.207], [0.105, 9.712, 11.11], [7.06, 1.069, 11.58], [1.079, 2.438, 10.133], [2.357, 2.89, 5.701], [7.545, 9.584, 10.01], [6.142, 6.771, 10.285], [6.804, 4.389, 6.413], [1.654, 2.985, 11.581], [1.598, 4.3, 7.71], [5.832, 9.431, 12.257], [5.981, 8.136, 6.451], [2.477, 2.535, 16.251], [1.528, 5.65, 5.5], [6.417, 10.275, 10.938], [9.491, 1.085, 6.62], [6.08, 3.816, 9.451], [8.904, 10.156, 6.169], [3.611, 9.394, 7.946], [0.962, 7.053, 6.181], [4.601, 2.438, 13.409], [9.83, 8.48, 10.362], [7.624, 7.087, 9.786], [0.933, 10.423, 9.909], [6.238, 5.181, 10.282], [8.42, 1.118, 12.509], [4.889, 8.09, 12.563], [8.875, 8.168, 7.894], [4.966, 9.235, 8.837], [0.256, 5.11, 8.213], [5.902, 4.23, 12.704], [10.623, 5.612, 11.289], [3.306, 9.262, 6.347], [1.904, 7.78, 12.577], [5.147, 10.416, 9.92], [8.444, 2.309, 6.4], [3.016, 6.164, 23.205], [10.221, 7.598, 19.091], [3.012, 0.914, 23.208], [4.592, 2.651, 18.137], [6.514, 8.604, 23.264], [6.636, -0.294, 19.343], [4.761, 0.954, 21.254], [1.358, 5.046, 17.344], [10.014, 4.792, 21.734], [4.764, 2.207, 22.838], [1.265, 7.456, 22.836], [4.909, 6.344, 15.69], [8.263, 7.456, 22.835], [1.338, 10.083, 17.622], [1.238, 6.164, 19.038], [9.966, 7.436, 15.908], [8.263, 0.956, 21.253], [1.264, 2.206, 22.836], [1.165, 0.86, 19.168], [3.014, 8.604, 23.267], [3.034, 4.952, 19.524], [1.265, 3.678, 21.448], [1.26, 0.955, 21.252], [3.014, 3.355, 23.265], [10.012, 6.16, 23.206], [8.261, 6.206, 21.251], [3.002, 7.567, 19.479], [10.154, 8.818, 17.46], [6.512, 6.163, 23.206], [10.014, 3.352, 23.259], [2.004, 7.284, 14.097], [3.016, 10.042, 21.739], [8.142, 1.35, 15.84], [6.514, 0.914, 23.208], [6.514, 4.793, 21.735], [9.807, 2.371, 15.415], [7.876, 7.514, 13.912], [8.349, 6.473, 19.137], [4.963, 1.023, 19.17], [8.263, 8.929, 21.448], [6.514, 10.043, 21.738], [10.014, 8.6, 23.259], [6.514, 3.354, 23.262], [6.44, 3.647, 18.078], [4.762, 6.204, 21.249], [4.634, 10.117, 17.719], [3.025, 0.004, 19.6], [8.249, 8.068, 17.747], [9.948, -0.054, 19.611], [4.764, 3.677, 21.448], [4.763, 7.455, 22.836], [6.801, 10.142, 16.089], [5.02, 5.174, 17.386], [8.264, 2.207, 22.836], [2.972, 8.929, 18.05], [4.681, 6.302, 19.126], [4.764, 8.927, 21.449], [9.975, 5.167, 19.608], [8.241, 6.42, 15.781], [6.286, 8.846, 17.647], [10.015, 10.042, 21.736], [1.268, 8.929, 21.449], [3.014, 4.792, 21.736], [8.263, 3.679, 21.447], [6.524, 7.52, 16.049], [4.409, 7.63, 17.281], [6.458, 4.97, 19.616], [7.974, 5.317, 17.484], [1.088, 2.611, 18.515], [10.014, 0.91, 23.208], [1.263, 6.203, 21.251], [8.999, 5.13, 14.448], [2.722, 3.04, 14.5], [4.95, 7.936, 14.15], [6.581, 2.241, 19.559], [1.213, 4.42, 14.787], [10.132, 3.556, 13.835], [8.203, 1.014, 19.094], [1.121, 6.279, 15.632], [1.601, 7.592, 17.254], [6.51, 2.788, 15.309], [7.642, 5.766, 12.976], [6.847, 9.107, 14.41], [7.954, 2.39, 17.554], [0.64, 3.196, 16.644], [9.136, 0.093, 17.124], [2.882, 3.623, 17.9], [6.473, 5.321, 14.822], [6.33, 7.464, 19.194], [8.772, 2.642, 12.701], [4.218, 4.536, 14.825]]}, "run_times": ["melt and quench of 2 cells with the learned potential PET-MAD, 64 runs (163 atoms): 2,967 to 6,470 s each on 4 vCPUs (AMD EPYC, Intel Xeon).", "r²SCAN relaxation, 128 runs (163 atoms): 99 to 826 s each on 16 vCPUs (AMD EPYC, Intel Xeon).", "HSE06 single point, 4 runs (163 atoms): 669 to 952 s each on 16 vCPUs (Intel Xeon)."]}